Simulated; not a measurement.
{"formula": "Ca2Ag12Ga5", "space_group": "R-3m", "property": "plasma frequency and Fermi velocity", "method": {"name": "r²SCAN", "program": "The DFT code and BoltzTraP2 26.3.1", "known_error": "In our tests on 28 metals, its plasma frequencies missed the measured ones by 13% in the median and were mostly too high, most of all in the magnets Fe and FeSn, at 1.7 and 2.6 times the measured."}, "notes": ["BoltzTraP2 interpolated the bands from 1243 irreducible k-points. The sums over the Fermi surface are at 300 K, without spin–orbit coupling. The plasma frequency is Drude's, unscreened. All electrons are taken to have one mean free path λ, which isn't calculated. Correlations that make electrons heavier are left out."], "values": {"plasma_frequency_eV": 3.98, "rms_fermi_velocity_1e5_m_per_s": 6.94, "resistivity_times_mean_free_path_1e-16_ohm_m2": 23.2, "lowest_plasma_frequency_eV": 3.8, "highest_plasma_frequency_eV": 4.31, "resistivity_times_mean_free_path_along_best_axis_1e-16_ohm_m2": 20.5, "resistivity_times_mean_free_path_along_worst_axis_1e-16_ohm_m2": 24.9}, "structure": {"cell": {"a": 9.461, "c": 13.854}, "sites": [["Ca", "6c", 0, 0, 0.3385], ["Ag", "18f", 0.3029, 0, 0], ["Ag", "18h", 0.1632, 0.8368, 0.1818], ["Ga", "6c", 0, 0, 0.0921], ["Ga", "9d", 0.5, 0, 0.5]], "relaxed_in": "r²SCAN", "starting_structure": "a calculated one from the Alexandria database"}, "ground_state": {"method": "r²SCAN", "program": "dft", "energy_above_hull_meV_per_atom": 65, "magnetic_order": "none"}, "notes_on_the_results": {"notes": ["The plasma frequency is 3.80 eV in the ab plane and 4.31 along c, with a root mean square of 3.98. On their own k-mesh, these sums have 0.24 states per eV and atom at the Fermi level.", "The resistivity times λ is 24.9 × 10⁻¹⁶ Ω m² in the ab plane and 20.5 along c, with a harmonic mean of 23.2."]}, "run_times": {"this_property": ["r²SCAN single point with band energies, 10 runs (19 atoms, 175 k-points): from 19 s (bands at 31 k-points) to 4.2 min (bands at 622 k-points) on 16 vCPUs (Intel Xeon), summing to 18 min.", "BoltzTraP2, band interpolation and Boltzmann transport, 5 runs (19 atoms, 8 bands): from 3 s (31 irreducible k-points) to 15 s (1,243 irreducible k-points) on 4 vCPUs (AMD EPYC), summing to 35 s.", "Together these used 4.9 vCPU-hours."]}}